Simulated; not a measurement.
{"material": "amorphous CaZrO₃ on 4H-SiC", "family": "amorphous insulators on GaN and silicon carbide", "design": {"channel": "4H-SiC", "host": "Zr", "guest": "Ca", "share": 0.5, "nitrogen": 0}, "what": "one periodic stack of amorphous CaZrO₃ and 4H-SiC(0001), with two interfaces", "formula": "Ca19Zr19C120H24O69Si120", "method": "Quenched from the melt with the learned potential PET-MAD, and partly relaxed in r²SCAN with the channel's inner planes held. The barriers use this stack's line-up, HSE06 edges for the channel, and dielectric-dependent PBE0 edges for the vibrating glass. The channel is two mirrored halves, whose backs are capped with hydrogen and face each other across a gap.", "check_against_measurements": {"summary": "Barriers for holes were compared with 18 photoemission values from three groups, mostly of simple oxides on GaN. A change of insulator within one group's values was 0.63 eV off, against 1.03 eV for predicting no change, but among the metal oxides alone it was hardly better than predicting no change. Barriers for electrons failed the same check (1.6 eV off, no better than no change), and oxynitrides, the interface's own dipole and the other properties are unchecked.", "properties": {"barrier for holes": {"bar": "missed, with an error in a change of 0.63 eV, where 0.5 was allowed and predicting no change gives 1.03", "least_change_taken_as_resolved": "0.65 eV"}}, "failed": {"barrier for electrons": "an error in a change of 1.63 eV, against a bar of 0.50 and 1.60 for predicting no change"}}, "known_limit": "Against 12 measured cases on GaN and SiC, ten of this method's conduction edges were within about 0.8 eV, as often high as low. MgO's was about 3 eV too low, and that of an oxide of Al and Ti 1.5 eV too high. So a change in the barrier for electrons between insulators was no better than predicting none.", "caveats": ["By our own rule, a cell is partly crystallised if its cations' strongest Bragg peak is over half a perfect crystal's. Glassy ones have 0.15 to 0.4 of it, and some lie between.", "The hybrid's gaps of these glasses can miss those of real films by about 2 eV either way. Silica's is 9.9 eV against a measured 8.9 (Afanas'ev and Stesmans, 2000), and MgO's barriers on GaN are 2.3 eV for holes and 0.1 for electrons, against a measured 1.2 and 2.8 (Supardan and colleagues, 2019)."], "quench_ps": 13.8, "partly_crystallised": false, "strongest_bragg_peak_of_the_cations": 0.301, "barriers_ev": {"electrons": 0.052, "holes": 2.662}, "r2scan_gap_at_one_k_point_ev": 1.968, "largest_force_left_ev_angstrom": 0.152, "structure_from_learned_potential": {"lattice_angstrom": [[9.228, 5.328, 0.0], [-9.228, 5.328, 0.0], [0.0, 0.0, 46.943]], "sites_fractional": [["Si", 0.0013, 0.502, 0.5809], ["Si", 0.167, 0.8328, 0.5858], ["Si", 0.998, 0.0004, 0.5861], ["Si", 0.1681, 0.3336, 0.5833], ["Si", 0.3303, 0.6623, 0.5861], ["Si", 0.3379, 0.1695, 0.5853], ["Si", 0.5043, 0.5034, 0.5836], ["Si", 0.6649, 0.8294, 0.5851], ["Si", 0.5013, 0.0005, 0.5856], ["Si", 0.6734, 0.3403, 0.5849], ["Si", 0.8339, 0.6684, 0.583], ["Si", 0.8319, 0.1674, 0.584], ["C", 0.1691, 0.669, 0.5705], ["C", 0.3342, 0.0007, 0.5719], ["C", 0.1676, 0.1659, 0.5718], ["C", 0.3344, 0.4994, 0.5708], ["C", 0.499, 0.8317, 0.572], ["C", 0.5027, 0.3351, 0.5711], ["C", 0.6679, 0.6683, 0.5698], ["C", 0.8316, 0.9995, 0.5718], ["C", 0.667, 0.1683, 0.5712], ["C", 0.8355, 0.5033, 0.5694], ["C", 0.002, 0.8363, 0.5713], ["C", 0.0003, 0.332, 0.5701], ["Si", 0.1677, 0.668, 0.5304], ["Si", 0.3334, 0.0, 0.531], ["Si", 0.1669, 0.1661, 0.5308], ["Si", 0.3336, 0.5001, 0.5304], ["Si", 0.4996, 0.8329, 0.5311], ["Si", 0.5003, 0.3333, 0.5306], ["Si", 0.6667, 0.6671, 0.53], ["Si", 0.8327, 0.9996, 0.5308], ["Si", 0.6664, 0.1667, 0.5307], ["Si", 0.8332, 0.5005, 0.5297], ["Si", 0.0007, 0.8343, 0.5308], ["Si", 0.9999, 0.3326, 0.5299], ["C", 0.1667, 0.5, 0.5168], ["C", 0.3333, 0.8333, 0.5168], ["C", 0.1667, 1.0, 0.5168], ["C", 0.3333, 0.3333, 0.5168], ["C", 0.5, 0.6667, 0.5168], ["C", 0.5, 0.1667, 0.5168], ["C", 0.6667, 0.5, 0.5168], ["C", 0.8333, 0.8333, 0.5168], ["C", 0.6667, 1.0, 0.5168], ["C", 0.8333, 0.3333, 0.5168], ["C", 0.0, 0.6667, 0.5168], ["C", 0.0, 0.1667, 0.5168], ["Si", 0.1667, 0.5, 0.4765], ["Si", 0.3333, 0.8333, 0.4765], ["Si", 0.1667, 1.0, 0.4765], ["Si", 0.3333, 0.3333, 0.4765], ["Si", 0.5, 0.6667, 0.4765], ["Si", 0.5, 0.1667, 0.4765], ["Si", 0.6667, 0.5, 0.4765], ["Si", 0.8333, 0.8333, 0.4765], ["Si", 0.6667, 1.0, 0.4765], ["Si", 0.8333, 0.3333, 0.4765], ["Si", 0.0, 0.6667, 0.4765], ["Si", 0.0, 0.1667, 0.4765], ["C", 0.1667, 0.6667, 0.4631], ["C", 0.3333, 0.0, 0.4631], ["C", 0.1667, 0.1667, 0.4631], ["C", 0.3333, 0.5, 0.4631], ["C", 0.5, 0.8333, 0.4631], ["C", 0.5, 0.3333, 0.4631], ["C", 0.6667, 0.6667, 0.4631], ["C", 0.8333, 0.0, 0.4631], ["C", 0.6667, 0.1667, 0.4631], ["C", 0.8333, 0.5, 0.4631], ["C", 0.0, 0.8333, 0.4631], ["C", 0.0, 0.3333, 0.4631], ["Si", 0.1667, 0.6667, 0.4229], ["Si", 0.3333, 0.0, 0.4229], ["Si", 0.1667, 0.1667, 0.4229], ["Si", 0.3333, 0.5, 0.4229], ["Si", 0.5, 0.8333, 0.4229], ["Si", 0.5, 0.3333, 0.4229], ["Si", 0.6667, 0.6667, 0.4229], ["Si", 0.8333, 0.0, 0.4229], ["Si", 0.6667, 0.1667, 0.4229], ["Si", 0.8333, 0.5, 0.4229], ["Si", 0.0, 0.8333, 0.4229], ["Si", 0.0, 0.3333, 0.4229], ["C", 1.0, 0.5, 0.4096], ["C", 0.1667, 0.8333, 0.4096], ["C", 0.0, 0.0, 0.4096], ["C", 0.1667, 0.3333, 0.4096], ["C", 0.3333, 0.6667, 0.4096], ["C", 0.3333, 0.1667, 0.4096], ["C", 0.5, 0.5, 0.4096], ["C", 0.6667, 0.8333, 0.4096], ["C", 0.5, 1.0, 0.4096], ["C", 0.6667, 0.3333, 0.4096], ["C", 0.8333, 0.6667, 0.4096], ["C", 0.8333, 0.1667, 0.4096], ["Si", 1.0, 0.5, 0.3692], ["Si", 0.1667, 0.8333, 0.3692], ["Si", 0.0, 0.0, 0.3692], ["Si", 0.1667, 0.3333, 0.3692], ["Si", 0.3333, 0.6667, 0.3692], ["Si", 0.3333, 0.1667, 0.3692], ["Si", 0.5, 0.5, 0.3692], ["Si", 0.6667, 0.8333, 0.3692], ["Si", 0.5, 1.0, 0.3692], ["Si", 0.6667, 0.3333, 0.3692], ["Si", 0.8333, 0.6667, 0.3692], ["Si", 0.8333, 0.1667, 0.3692], ["C", 0.1667, 0.6667, 0.3558], ["C", 0.3333, 0.0, 0.3558], ["C", 0.1667, 0.1667, 0.3558], ["C", 0.3333, 0.5, 0.3558], ["C", 0.5, 0.8333, 0.3558], ["C", 0.5, 0.3333, 0.3558], ["C", 0.6667, 0.6667, 0.3558], ["C", 0.8333, 0.0, 0.3558], ["C", 0.6667, 0.1667, 0.3558], ["C", 0.8333, 0.5, 0.3558], ["C", 0.0, 0.8333, 0.3558], ["C", 0.0, 0.3333, 0.3558], ["H", 0.1667, 0.6667, 0.333], ["H", 0.3333, 0.0, 0.333], ["H", 0.1667, 0.1667, 0.333], ["H", 0.3333, 0.5, 0.333], ["H", 0.5, 0.8333, 0.333], ["H", 0.5, 0.3333, 0.333], ["H", 0.6667, 0.6667, 0.333], ["H", 0.8333, 0.0, 0.333], ["H", 0.6667, 0.1667, 0.333], ["H", 0.8333, 0.5, 0.333], ["H", 0.0, 0.8333, 0.333], ["H", 0.0, 0.3333, 0.333], ["Si", 0.0038, 0.504, 0.9998], ["Si", 0.1688, 0.8336, 0.0019], ["Si", 0.9994, 0.0023, 0.9998], ["Si", 0.1685, 0.34, 0.9994], ["Si", 0.3363, 0.6735, 0.0021], ["Si", 0.3302, 0.1642, 0.0012], ["Si", 0.4978, 0.4981, 0.0007], ["Si", 0.6657, 0.8359, 0.9999], ["Si", 0.5003, 0.0003, 0.9991], ["Si", 0.6625, 0.3331, 0.9992], ["Si", 0.8307, 0.666, 0.0012], ["Si", 0.8342, 0.1677, 0.9981], ["C", 0.1667, 0.668, 0.0148], ["C", 0.335, 0.9999, 0.0139], ["C", 0.1649, 0.1694, 0.0129], ["C", 0.334, 0.5031, 0.0138], ["C", 0.5031, 0.8385, 0.0142], ["C", 0.4981, 0.3321, 0.0141], ["C", 0.6645, 0.6677, 0.0133], ["C", 0.8335, 0.002, 0.0128], ["C", 0.6672, 0.1677, 0.0119], ["C", 0.8323, 0.4989, 0.0128], ["C", 0.0004, 0.8352, 0.0133], ["C", 0.999, 0.334, 0.0127], ["Si", 0.1663, 0.6666, 0.0543], ["Si", 0.3342, 1.0, 0.0539], ["Si", 0.166, 0.1673, 0.0535], ["Si", 0.3333, 0.5002, 0.0538], ["Si", 0.5009, 0.8347, 0.054], ["Si", 0.4999, 0.3331, 0.0539], ["Si", 0.666, 0.6669, 0.0536], ["Si", 0.8335, 0.0007, 0.0533], ["Si", 0.6669, 0.1668, 0.0529], ["Si", 0.833, 0.4993, 0.0534], ["Si", 0.0001, 0.8339, 0.0537], ["Si", 0.9995, 0.333, 0.0532], ["C", 0.1667, 0.5, 0.0669], ["C", 0.3333, 0.8333, 0.0669], ["C", 0.1667, 1.0, 0.0669], ["C", 0.3333, 0.3333, 0.0669], ["C", 0.5, 0.6667, 0.0669], ["C", 0.5, 0.1667, 0.0669], ["C", 0.6667, 0.5, 0.0669], ["C", 0.8333, 0.8333, 0.0669], ["C", 0.6667, 1.0, 0.0669], ["C", 0.8333, 0.3333, 0.0669], ["C", 0.0, 0.6667, 0.0669], ["C", 0.0, 0.1667, 0.0669], ["Si", 0.1667, 0.5, 0.1073], ["Si", 0.3333, 0.8333, 0.1073], ["Si", 0.1667, 1.0, 0.1073], ["Si", 0.3333, 0.3333, 0.1073], ["Si", 0.5, 0.6667, 0.1073], ["Si", 0.5, 0.1667, 0.1073], ["Si", 0.6667, 0.5, 0.1073], ["Si", 0.8333, 0.8333, 0.1073], ["Si", 0.6667, 1.0, 0.1073], ["Si", 0.8333, 0.3333, 0.1073], ["Si", 0.0, 0.6667, 0.1073], ["Si", 0.0, 0.1667, 0.1073], ["C", 0.1667, 0.6667, 0.1207], ["C", 0.3333, 0.0, 0.1207], ["C", 0.1667, 0.1667, 0.1207], ["C", 0.3333, 0.5, 0.1207], ["C", 0.5, 0.8333, 0.1207], ["C", 0.5, 0.3333, 0.1207], ["C", 0.6667, 0.6667, 0.1207], ["C", 0.8333, 0.0, 0.1207], ["C", 0.6667, 0.1667, 0.1207], ["C", 0.8333, 0.5, 0.1207], ["C", 0.0, 0.8333, 0.1207], ["C", 0.0, 0.3333, 0.1207], ["Si", 0.1667, 0.6667, 0.1609], ["Si", 0.3333, 0.0, 0.1609], ["Si", 0.1667, 0.1667, 0.1609], ["Si", 0.3333, 0.5, 0.1609], ["Si", 0.5, 0.8333, 0.1609], ["Si", 0.5, 0.3333, 0.1609], ["Si", 0.6667, 0.6667, 0.1609], ["Si", 0.8333, 0.0, 0.1609], ["Si", 0.6667, 0.1667, 0.1609], ["Si", 0.8333, 0.5, 0.1609], ["Si", 0.0, 0.8333, 0.1609], ["Si", 0.0, 0.3333, 0.1609], ["C", 1.0, 0.5, 0.1742], ["C", 0.1667, 0.8333, 0.1742], ["C", 0.0, 0.0, 0.1742], ["C", 0.1667, 0.3333, 0.1742], ["C", 0.3333, 0.6667, 0.1742], ["C", 0.3333, 0.1667, 0.1742], ["C", 0.5, 0.5, 0.1742], ["C", 0.6667, 0.8333, 0.1742], ["C", 0.5, 1.0, 0.1742], ["C", 0.6667, 0.3333, 0.1742], ["C", 0.8333, 0.6667, 0.1742], ["C", 0.8333, 0.1667, 0.1742], ["Si", 1.0, 0.5, 0.2145], ["Si", 0.1667, 0.8333, 0.2145], ["Si", 0.0, 0.0, 0.2145], ["Si", 0.1667, 0.3333, 0.2145], ["Si", 0.3333, 0.6667, 0.2145], ["Si", 0.3333, 0.1667, 0.2145], ["Si", 0.5, 0.5, 0.2145], ["Si", 0.6667, 0.8333, 0.2145], ["Si", 0.5, 1.0, 0.2145], ["Si", 0.6667, 0.3333, 0.2145], ["Si", 0.8333, 0.6667, 0.2145], ["Si", 0.8333, 0.1667, 0.2145], ["C", 0.1667, 0.6667, 0.228], ["C", 0.3333, 0.0, 0.228], ["C", 0.1667, 0.1667, 0.228], ["C", 0.3333, 0.5, 0.228], ["C", 0.5, 0.8333, 0.228], ["C", 0.5, 0.3333, 0.228], ["C", 0.6667, 0.6667, 0.228], ["C", 0.8333, 0.0, 0.228], ["C", 0.6667, 0.1667, 0.228], ["C", 0.8333, 0.5, 0.228], ["C", 0.0, 0.8333, 0.228], ["C", 0.0, 0.3333, 0.228], ["H", 0.1667, 0.6667, 0.2508], ["H", 0.3333, 0.0, 0.2508], ["H", 0.1667, 0.1667, 0.2508], ["H", 0.3333, 0.5, 0.2508], ["H", 0.5, 0.8333, 0.2508], ["H", 0.5, 0.3333, 0.2508], ["H", 0.6667, 0.6667, 0.2508], ["H", 0.8333, 0.0, 0.2508], ["H", 0.6667, 0.1667, 0.2508], ["H", 0.8333, 0.5, 0.2508], ["H", 0.0, 0.8333, 0.2508], ["H", 0.0, 0.3333, 0.2508], ["O", 0.7829, 0.4281, 0.8063], ["O", 0.2963, 0.6251, 0.7494], ["Zr", 0.6799, 0.6474, 0.6487], ["O", 0.648, 0.3302, 0.964], ["Zr", 0.2322, 0.415, 0.7518], ["O", 0.3243, 0.291, 0.8553], ["Zr", 0.7062, 0.4989, 0.8383], ["O", 0.315, 0.4333, 0.7078], ["O", 0.8401, 0.1781, 0.6202], ["O", 0.0559, 0.4074, 0.9109], ["O", 0.2827, 0.1815, 0.6821], ["Zr", 0.398, 0.5179, 0.8201], ["O", 0.043, 0.2994, 0.7334], ["O", 0.8681, 0.73, 0.9122], ["Zr", 0.4668, 0.3096, 0.9398], ["Zr", 0.4039, 0.462, 0.8851], ["O", 0.827, 0.6667, 0.6178], ["Zr", 0.8717, 0.8279, 0.8728], ["O", 0.5173, 0.5164, 0.6185], ["Ca", 0.8088, 0.9949, 0.6502], ["O", 0.5822, 0.9268, 0.7378], ["O", 0.5444, 0.1371, 0.7932], ["Ca", 0.1619, 0.0008, 0.6457], ["O", 0.2771, 0.2315, 0.742], ["O", 0.6495, 0.102, 0.6819], ["O", 0.3441, 0.1768, 0.6209], ["Ca", 0.1733, 0.7089, 0.7233], ["O", 0.6264, 0.7643, 0.6758], ["O", 0.3709, 0.056, 0.8591], ["Ca", 0.6445, 0.6658, 0.9341], ["O", 0.5765, 0.5852, 0.8571], ["Ca", 0.567, 0.8144, 0.853], ["Zr", 0.4739, 0.3624, 0.71], ["Ca", 0.855, 0.2726, 0.7038], ["O", 0.5679, 0.4548, 0.9089], ["O", 0.3958, 0.5863, 0.9165], ["Ca", 0.0455, 0.1965, 0.9312], ["O", 0.99, 0.1967, 0.6742], ["Zr", 0.9996, 0.83, 0.9432], ["Zr", 0.126, 0.1968, 0.7047], ["O", 0.5058, 0.0043, 0.6205], ["Zr", 0.3301, 0.9166, 0.9316], ["O", 0.147, 0.0262, 0.7928], ["O", 0.5634, 0.4481, 0.6722], ["Ca", 0.9808, 0.0646, 0.8187], ["O", 0.2792, 0.2727, 0.9128], ["O", 0.1663, 0.9517, 0.9157], ["Zr", 0.0043, 0.3474, 0.6408], ["Ca", 0.3472, 0.3621, 0.646], ["Ca", 0.48, 0.6935, 0.7142], ["O", 0.663, 0.8441, 0.965], ["O", 0.4923, 0.9216, 0.9064], ["Ca", 0.981, 0.6383, 0.6462], ["O", 0.7562, 0.9025, 0.9067], ["O", 0.1627, 0.3361, 0.6193], ["O", 0.9842, 0.456, 0.6743], ["Zr", 0.2155, 0.5481, 0.938], ["O", 0.4381, 0.1362, 0.9134], ["O", 0.1727, 0.3585, 0.9647], ["Ca", 0.8358, 0.7565, 0.7174], ["O", 0.1713, 0.8356, 0.9665], ["O", 0.6636, 0.8166, 0.6205], ["O", 0.4973, 0.9928, 0.9636], ["O", 0.2037, 0.7117, 0.9159], ["Zr", 0.5004, 0.0146, 0.7139], ["O", 0.8675, 0.7254, 0.673], ["Ca", 0.3648, 0.1677, 0.8157], ["O", 0.9914, 0.0039, 0.6211], ["O", 0.9962, 0.9969, 0.9641], ["O", 0.6757, 0.3167, 0.8575], ["Zr", 0.255, 0.1139, 0.8829], ["Ca", 0.461, 0.8177, 0.648], ["O", 0.5647, 0.2419, 0.7243], ["O", 0.6908, 0.3565, 0.6189], ["O", 0.3664, 0.8246, 0.6935], ["Ca", 0.5541, 0.1957, 0.6469], ["O", 0.3075, 0.5502, 0.8578], ["Ca", 0.6257, 0.3785, 0.7689], ["O", 0.1594, 0.8271, 0.6209], ["Zr", 0.6723, 0.9892, 0.9325], ["O", 0.0209, 0.5136, 0.9654], ["O", 0.3377, 0.6907, 0.9681], ["O", 0.0001, 0.4943, 0.6158], ["Zr", 0.7213, 0.2129, 0.8174], ["O", 0.874, 0.1837, 0.8062], ["O", 0.5958, 0.5328, 0.735], ["O", 0.0521, 0.0193, 0.8678], ["Zr", 0.5715, 0.1222, 0.8801], ["O", 0.47, 0.7176, 0.8095], ["O", 0.2407, 0.3878, 0.7939], ["Zr", 0.1556, 0.9846, 0.7522], ["O", 0.4957, 0.4833, 0.966], ["O", 0.8323, 0.1613, 0.9625], ["Ca", 0.8439, 0.3749, 0.9351], ["O", 0.0151, 0.0039, 0.7225], ["O", 0.6305, 0.0459, 0.8479], ["Ca", 0.1228, 0.5752, 0.8752], ["O", 0.3216, 0.9462, 0.7444], ["O", 0.8881, 0.6604, 0.8551], ["O", 0.3251, 0.154, 0.9669], ["O", 0.3191, 0.6473, 0.6204], ["O", 0.5303, 0.4308, 0.8087], ["O", 0.8313, 0.6713, 0.9666], ["Ca", 0.4509, 0.8722, 0.7774], ["O", 0.7312, 0.1737, 0.9099], ["O", 0.7894, 0.8743, 0.8409], ["O", 0.0212, 0.7729, 0.7432]]}, "structure_after_r2scan": {"lattice_angstrom": [[9.228, 5.328, 0.0], [-9.228, 5.328, 0.0], [0.0, 0.0, 46.943]], "sites_fractional": [["Si", 0.0005, 0.5014, 0.5807], ["Si", 0.166, 0.8322, 0.585], ["Si", 0.9972, 0.9998, 0.5852], ["Si", 0.167, 0.3335, 0.583], ["Si", 0.3297, 0.6623, 0.5855], ["Si", 0.3367, 0.1685, 0.5846], ["Si", 0.5036, 0.5029, 0.5829], ["Si", 0.6647, 0.8294, 0.5844], ["Si", 0.5004, 0.0001, 0.5849], ["Si", 0.672, 0.3384, 0.5842], ["Si", 0.833, 0.6672, 0.5825], ["Si", 0.8311, 0.1669, 0.5835], ["C", 0.1682, 0.6683, 0.5702], ["C", 0.3334, 0.9999, 0.5715], ["C", 0.1669, 0.1659, 0.5714], ["C", 0.3338, 0.4991, 0.5706], ["C", 0.4986, 0.8315, 0.5717], ["C", 0.5019, 0.3345, 0.5707], ["C", 0.6676, 0.6678, 0.5694], ["C", 0.8312, 0.9995, 0.5714], ["C", 0.6664, 0.1675, 0.5708], ["C", 0.8348, 0.5023, 0.5691], ["C", 0.0007, 0.8353, 0.5709], ["C", 0.9996, 0.3319, 0.5698], ["Si", 0.1675, 0.6677, 0.5303], ["Si", 0.3331, 0.9998, 0.5309], ["Si", 0.1668, 0.1662, 0.5307], ["Si", 0.3334, 0.4999, 0.5303], ["Si", 0.4995, 0.8328, 0.531], ["Si", 0.5002, 0.3332, 0.5305], ["Si", 0.6667, 0.667, 0.5298], ["Si", 0.8326, 0.9996, 0.5306], ["Si", 0.6663, 0.1665, 0.5305], ["Si", 0.8332, 0.5004, 0.5297], ["Si", 0.0004, 0.8339, 0.5306], ["Si", 0.9998, 0.3325, 0.5298], ["C", 0.1667, 0.5, 0.5168], ["C", 0.3333, 0.8333, 0.5168], ["C", 0.1667, 1.0, 0.5168], ["C", 0.3333, 0.3333, 0.5168], ["C", 0.5, 0.6667, 0.5168], ["C", 0.5, 0.1667, 0.5168], ["C", 0.6667, 0.5, 0.5168], ["C", 0.8333, 0.8333, 0.5168], ["C", 0.6667, 1.0, 0.5168], ["C", 0.8333, 0.3333, 0.5168], ["C", 0.0, 0.6667, 0.5168], ["C", 0.0, 0.1667, 0.5168], ["Si", 0.1667, 0.5, 0.4765], ["Si", 0.3333, 0.8333, 0.4765], ["Si", 0.1667, 1.0, 0.4765], ["Si", 0.3333, 0.3333, 0.4765], ["Si", 0.5, 0.6667, 0.4765], ["Si", 0.5, 0.1667, 0.4765], ["Si", 0.6667, 0.5, 0.4765], ["Si", 0.8333, 0.8333, 0.4765], ["Si", 0.6667, 1.0, 0.4765], ["Si", 0.8333, 0.3333, 0.4765], ["Si", 0.0, 0.6667, 0.4765], ["Si", 0.0, 0.1667, 0.4765], ["C", 0.1667, 0.6667, 0.4631], ["C", 0.3333, 0.0, 0.4631], ["C", 0.1667, 0.1667, 0.4631], ["C", 0.3333, 0.5, 0.4631], ["C", 0.5, 0.8333, 0.4631], ["C", 0.5, 0.3333, 0.4631], ["C", 0.6667, 0.6667, 0.4631], ["C", 0.8333, 0.0, 0.4631], ["C", 0.6667, 0.1667, 0.4631], ["C", 0.8333, 0.5, 0.4631], ["C", 0.0, 0.8333, 0.4631], ["C", 0.0, 0.3333, 0.4631], ["Si", 0.1667, 0.6667, 0.4229], ["Si", 0.3333, 0.0, 0.4229], ["Si", 0.1667, 0.1667, 0.4229], ["Si", 0.3333, 0.5, 0.4229], ["Si", 0.5, 0.8333, 0.4229], ["Si", 0.5, 0.3333, 0.4229], ["Si", 0.6667, 0.6667, 0.4229], ["Si", 0.8333, 0.0, 0.4229], ["Si", 0.6667, 0.1667, 0.4229], ["Si", 0.8333, 0.5, 0.4229], ["Si", 0.0, 0.8333, 0.4229], ["Si", 0.0, 0.3333, 0.4229], ["C", 1.0, 0.5, 0.4096], ["C", 0.1667, 0.8333, 0.4096], ["C", 0.0, 0.0, 0.4096], ["C", 0.1667, 0.3333, 0.4096], ["C", 0.3333, 0.6667, 0.4096], ["C", 0.3333, 0.1667, 0.4096], ["C", 0.5, 0.5, 0.4096], ["C", 0.6667, 0.8333, 0.4096], ["C", 0.5, 1.0, 0.4096], ["C", 0.6667, 0.3333, 0.4096], ["C", 0.8333, 0.6667, 0.4096], ["C", 0.8333, 0.1667, 0.4096], ["Si", 1.0, 0.5, 0.3692], ["Si", 0.1667, 0.8333, 0.3692], ["Si", 0.0, 0.0, 0.3692], ["Si", 0.1667, 0.3333, 0.3692], ["Si", 0.3333, 0.6667, 0.3692], ["Si", 0.3333, 0.1667, 0.3692], ["Si", 0.5, 0.5, 0.3692], ["Si", 0.6667, 0.8333, 0.3692], ["Si", 0.5, 1.0, 0.3692], ["Si", 0.6667, 0.3333, 0.3692], ["Si", 0.8333, 0.6667, 0.3692], ["Si", 0.8333, 0.1667, 0.3692], ["C", 0.1667, 0.6667, 0.3558], ["C", 0.3333, 0.0, 0.3558], ["C", 0.1667, 0.1667, 0.3558], ["C", 0.3333, 0.5, 0.3558], ["C", 0.5, 0.8333, 0.3558], ["C", 0.5, 0.3333, 0.3558], ["C", 0.6667, 0.6667, 0.3558], ["C", 0.8333, 0.0, 0.3558], ["C", 0.6667, 0.1667, 0.3558], ["C", 0.8333, 0.5, 0.3558], ["C", 0.0, 0.8333, 0.3558], ["C", 0.0, 0.3333, 0.3558], ["H", 0.1667, 0.6667, 0.333], ["H", 0.3333, 0.0, 0.333], ["H", 0.1667, 0.1667, 0.333], ["H", 0.3333, 0.5, 0.333], ["H", 0.5, 0.8333, 0.333], ["H", 0.5, 0.3333, 0.333], ["H", 0.6667, 0.6667, 0.333], ["H", 0.8333, 0.0, 0.333], ["H", 0.6667, 0.1667, 0.333], ["H", 0.8333, 0.5, 0.333], ["H", 0.0, 0.8333, 0.333], ["H", 0.0, 0.3333, 0.333], ["Si", 0.0034, 0.5017, 0.9996], ["Si", 0.168, 0.8311, 0.0017], ["Si", 0.9983, 1.0, 0.9996], ["Si", 0.1678, 0.3375, 0.9995], ["Si", 0.3359, 0.6717, 0.0016], ["Si", 0.329, 0.1615, 0.0008], ["Si", 0.4968, 0.4954, 0.0002], ["Si", 0.6648, 0.833, 0.9997], ["Si", 0.4999, 0.9979, 0.9989], ["Si", 0.6624, 0.3309, 0.999], ["Si", 0.8297, 0.6632, 0.001], ["Si", 0.8333, 0.1648, 0.9981], ["C", 0.1664, 0.6661, 0.0145], ["C", 0.3343, 0.998, 0.0135], ["C", 0.1645, 0.1673, 0.0126], ["C", 0.3339, 0.5016, 0.0134], ["C", 0.5023, 0.836, 0.0139], ["C", 0.4974, 0.3298, 0.0137], ["C", 0.6638, 0.6652, 0.013], ["C", 0.8327, 0.9995, 0.0126], ["C", 0.6667, 0.1657, 0.0117], ["C", 0.8321, 0.4971, 0.0125], ["C", 0.9996, 0.8331, 0.013], ["C", 0.9984, 0.3319, 0.0125], ["Si", 0.1663, 0.6662, 0.0542], ["Si", 0.3341, 0.9995, 0.0538], ["Si", 0.1659, 0.1669, 0.0534], ["Si", 0.3334, 0.5001, 0.0536], ["Si", 0.5007, 0.8342, 0.0539], ["Si", 0.4996, 0.3326, 0.0537], ["Si", 0.6656, 0.6663, 0.0535], ["Si", 0.8332, 0.0001, 0.0533], ["Si", 0.6667, 0.1663, 0.0529], ["Si", 0.8329, 0.4988, 0.0533], ["Si", 0.9999, 0.8334, 0.0537], ["Si", 0.9993, 0.3326, 0.0532], ["C", 0.1667, 0.5, 0.0669], ["C", 0.3333, 0.8333, 0.0669], ["C", 0.1667, 1.0, 0.0669], ["C", 0.3333, 0.3333, 0.0669], ["C", 0.5, 0.6667, 0.0669], ["C", 0.5, 0.1667, 0.0669], ["C", 0.6667, 0.5, 0.0669], ["C", 0.8333, 0.8333, 0.0669], ["C", 0.6667, 1.0, 0.0669], ["C", 0.8333, 0.3333, 0.0669], ["C", 0.0, 0.6667, 0.0669], ["C", 0.0, 0.1667, 0.0669], ["Si", 0.1667, 0.5, 0.1073], ["Si", 0.3333, 0.8333, 0.1073], ["Si", 0.1667, 1.0, 0.1073], ["Si", 0.3333, 0.3333, 0.1073], ["Si", 0.5, 0.6667, 0.1073], ["Si", 0.5, 0.1667, 0.1073], ["Si", 0.6667, 0.5, 0.1073], ["Si", 0.8333, 0.8333, 0.1073], ["Si", 0.6667, 1.0, 0.1073], ["Si", 0.8333, 0.3333, 0.1073], ["Si", 0.0, 0.6667, 0.1073], ["Si", 0.0, 0.1667, 0.1073], ["C", 0.1667, 0.6667, 0.1207], ["C", 0.3333, 0.0, 0.1207], ["C", 0.1667, 0.1667, 0.1207], ["C", 0.3333, 0.5, 0.1207], ["C", 0.5, 0.8333, 0.1207], ["C", 0.5, 0.3333, 0.1207], ["C", 0.6667, 0.6667, 0.1207], ["C", 0.8333, 0.0, 0.1207], ["C", 0.6667, 0.1667, 0.1207], ["C", 0.8333, 0.5, 0.1207], ["C", 0.0, 0.8333, 0.1207], ["C", 0.0, 0.3333, 0.1207], ["Si", 0.1667, 0.6667, 0.1609], ["Si", 0.3333, 0.0, 0.1609], ["Si", 0.1667, 0.1667, 0.1609], ["Si", 0.3333, 0.5, 0.1609], ["Si", 0.5, 0.8333, 0.1609], ["Si", 0.5, 0.3333, 0.1609], ["Si", 0.6667, 0.6667, 0.1609], ["Si", 0.8333, 0.0, 0.1609], ["Si", 0.6667, 0.1667, 0.1609], ["Si", 0.8333, 0.5, 0.1609], ["Si", 0.0, 0.8333, 0.1609], ["Si", 0.0, 0.3333, 0.1609], ["C", 1.0, 0.5, 0.1742], ["C", 0.1667, 0.8333, 0.1742], ["C", 0.0, 0.0, 0.1742], ["C", 0.1667, 0.3333, 0.1742], ["C", 0.3333, 0.6667, 0.1742], ["C", 0.3333, 0.1667, 0.1742], ["C", 0.5, 0.5, 0.1742], ["C", 0.6667, 0.8333, 0.1742], ["C", 0.5, 1.0, 0.1742], ["C", 0.6667, 0.3333, 0.1742], ["C", 0.8333, 0.6667, 0.1742], ["C", 0.8333, 0.1667, 0.1742], ["Si", 1.0, 0.5, 0.2145], ["Si", 0.1667, 0.8333, 0.2145], ["Si", 0.0, 0.0, 0.2145], ["Si", 0.1667, 0.3333, 0.2145], ["Si", 0.3333, 0.6667, 0.2145], ["Si", 0.3333, 0.1667, 0.2145], ["Si", 0.5, 0.5, 0.2145], ["Si", 0.6667, 0.8333, 0.2145], ["Si", 0.5, 1.0, 0.2145], ["Si", 0.6667, 0.3333, 0.2145], ["Si", 0.8333, 0.6667, 0.2145], ["Si", 0.8333, 0.1667, 0.2145], ["C", 0.1667, 0.6667, 0.228], ["C", 0.3333, 0.0, 0.228], ["C", 0.1667, 0.1667, 0.228], ["C", 0.3333, 0.5, 0.228], ["C", 0.5, 0.8333, 0.228], ["C", 0.5, 0.3333, 0.228], ["C", 0.6667, 0.6667, 0.228], ["C", 0.8333, 0.0, 0.228], ["C", 0.6667, 0.1667, 0.228], ["C", 0.8333, 0.5, 0.228], ["C", 0.0, 0.8333, 0.228], ["C", 0.0, 0.3333, 0.228], ["H", 0.1667, 0.6667, 0.2508], ["H", 0.3333, 0.0, 0.2508], ["H", 0.1667, 0.1667, 0.2508], ["H", 0.3333, 0.5, 0.2508], ["H", 0.5, 0.8333, 0.2508], ["H", 0.5, 0.3333, 0.2508], ["H", 0.6667, 0.6667, 0.2508], ["H", 0.8333, 0.0, 0.2508], ["H", 0.6667, 0.1667, 0.2508], ["H", 0.8333, 0.5, 0.2508], ["H", 0.0, 0.8333, 0.2508], ["H", 0.0, 0.3333, 0.2508], ["O", 0.777, 0.42, 0.806], ["O", 0.2989, 0.6262, 0.7489], ["Zr", 0.6786, 0.6466, 0.6476], ["O", 0.6485, 0.3263, 0.9635], ["Zr", 0.233, 0.4144, 0.7516], ["O", 0.3197, 0.281, 0.8551], ["Zr", 0.699, 0.4881, 0.8383], ["O", 0.3142, 0.4334, 0.7071], ["O", 0.839, 0.1761, 0.6195], ["O", 0.0563, 0.3996, 0.9109], ["O", 0.2809, 0.1839, 0.6812], ["Zr", 0.3925, 0.5071, 0.8208], ["O", 0.0447, 0.3041, 0.7327], ["O", 0.8689, 0.724, 0.912], ["Zr", 0.4672, 0.3038, 0.9402], ["Zr", 0.3978, 0.4512, 0.8854], ["O", 0.8256, 0.6635, 0.6173], ["Zr", 0.8695, 0.8206, 0.8731], ["O", 0.5163, 0.516, 0.6178], ["Ca", 0.8108, 0.9932, 0.6495], ["O", 0.581, 0.9193, 0.7372], ["O", 0.5429, 0.1346, 0.7923], ["Ca", 0.1585, 0.9996, 0.6452], ["O", 0.2767, 0.2313, 0.741], ["O", 0.6473, 0.1011, 0.6819], ["O", 0.3416, 0.1745, 0.62], ["Ca", 0.1736, 0.7083, 0.7229], ["O", 0.6245, 0.7635, 0.6747], ["O", 0.3678, 0.0469, 0.8586], ["Ca", 0.6444, 0.6591, 0.9342], ["O", 0.567, 0.5725, 0.8563], ["Ca", 0.5626, 0.8047, 0.854], ["Zr", 0.473, 0.3618, 0.7091], ["Ca", 0.853, 0.2736, 0.7037], ["O", 0.5641, 0.4465, 0.9083], ["O", 0.3926, 0.5789, 0.9161], ["Ca", 0.046, 0.1901, 0.9321], ["O", 0.9881, 0.1963, 0.6739], ["Zr", 0.9976, 0.8251, 0.9437], ["Zr", 0.1263, 0.1997, 0.7042], ["O", 0.5052, 0.0044, 0.6197], ["Zr", 0.3283, 0.9081, 0.9321], ["O", 0.1431, 0.0224, 0.7919], ["O", 0.5612, 0.4458, 0.6712], ["Ca", 0.9751, 0.0555, 0.8191], ["O", 0.276, 0.2637, 0.9123], ["O", 0.1636, 0.9414, 0.9153], ["Zr", 0.0004, 0.346, 0.6404], ["Ca", 0.3458, 0.3599, 0.6447], ["Ca", 0.4815, 0.6912, 0.7132], ["O", 0.662, 0.8387, 0.9647], ["O", 0.4913, 0.9141, 0.9063], ["Ca", 0.9831, 0.6409, 0.6459], ["O", 0.7499, 0.8922, 0.906], ["O", 0.1601, 0.3355, 0.6188], ["O", 0.9781, 0.454, 0.6737], ["Zr", 0.2138, 0.5413, 0.9387], ["O", 0.4362, 0.1287, 0.9131], ["O", 0.173, 0.3544, 0.9645], ["Ca", 0.8346, 0.7571, 0.7164], ["O", 0.1696, 0.8309, 0.9662], ["O", 0.6642, 0.8164, 0.6197], ["O", 0.4981, 0.9899, 0.963], ["O", 0.2036, 0.7047, 0.9155], ["Zr", 0.5011, 0.0125, 0.7141], ["O", 0.8682, 0.7295, 0.6719], ["Ca", 0.3595, 0.1582, 0.816], ["O", 0.9908, 0.003, 0.6202], ["O", 0.9953, 0.9939, 0.9636], ["O", 0.6691, 0.3056, 0.8571], ["Zr", 0.2529, 0.1039, 0.8831], ["Ca", 0.4605, 0.8187, 0.6471], ["O", 0.563, 0.2414, 0.7237], ["O", 0.6883, 0.3521, 0.6183], ["O", 0.3643, 0.8271, 0.6927], ["Ca", 0.5513, 0.1937, 0.6464], ["O", 0.2993, 0.538, 0.8577], ["Ca", 0.618, 0.3683, 0.7688], ["O", 0.1583, 0.8277, 0.6201], ["Zr", 0.6706, 0.9829, 0.9328], ["O", 0.0201, 0.5096, 0.9649], ["O", 0.3378, 0.6894, 0.9673], ["O", 0.9998, 0.4946, 0.6156], ["Zr", 0.7152, 0.2042, 0.8175], ["O", 0.8678, 0.1749, 0.8061], ["O", 0.5959, 0.5358, 0.733], ["O", 0.0524, 0.0075, 0.8663], ["Zr", 0.569, 0.113, 0.8802], ["O", 0.4656, 0.7068, 0.8096], ["O", 0.2387, 0.3828, 0.7934], ["Zr", 0.155, 0.9839, 0.7515], ["O", 0.4939, 0.4784, 0.9654], ["O", 0.8313, 0.1576, 0.9622], ["Ca", 0.8437, 0.3641, 0.9355], ["O", 0.0173, 0.0043, 0.7212], ["O", 0.6219, 0.0343, 0.8473], ["Ca", 0.1198, 0.5658, 0.8759], ["O", 0.3199, 0.9434, 0.7438], ["O", 0.8798, 0.6527, 0.8541], ["O", 0.322, 0.1489, 0.9662], ["O", 0.3196, 0.6484, 0.6197], ["O", 0.524, 0.4211, 0.808], ["O", 0.8288, 0.6664, 0.9661], ["Ca", 0.4442, 0.8507, 0.7764], ["O", 0.7331, 0.1661, 0.9089], ["O", 0.7844, 0.8656, 0.8412], ["O", 0.0214, 0.773, 0.7417]]}, "definitions": "The barrier for holes is the channel's valence edge less the insulator's, and that for electrons is the insulator's conduction edge less the channel's. By our own rule, the glass's valence edge passes over one filled level for every 20 anions, which in oxides usually puts it 0.2 to 0.7 eV under the highest, and with nitrogen can put it further. Its conduction edge passes over up to as many empty levels that are spread over fewer than ten atoms.", "run_times": ["r²SCAN and HSE06 on the channel's crystal (8 atoms): 8 s on 16 vCPUs (Intel Xeon).", "melt, quench and vibrations of the glass with PET-MAD, 6 runs (105 atoms): 1,659 to 1,747 s each on 4 vCPUs (AMD EPYC).", "r²SCAN relaxation of the glass in the DFT code, 6 runs (105 atoms): 138 to 1,186 s each on 16 vCPUs (AMD EPYC, Intel Xeon).", "levels of the glass in the DFT code, once with HSE06 and twice with dielectric-dependent PBE0, 6 runs (105 atoms): 215 to 471 s each on 16 vCPUs (AMD EPYC, Intel Xeon).", "melt and quench of the insulator on the channel with PET-MAD, 10 runs (275 atoms): 671 to 1,191 s each on 16 vCPUs (AMD EPYC, Intel Xeon).", "r²SCAN relaxation of the stack in the DFT code, 10 runs (371 atoms): 197 to 833 s each on 16 vCPUs (AMD EPYC, Intel Xeon)."]}